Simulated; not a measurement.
{"formula": "Ba3InRh2O9", "space_group": "P6_3/mmc", "property": "refractive index and optical absorption", "method": {"name": "r²SCAN by independent particles, moved to HSE06's gap, without excitons, local fields, phonons or spin–orbit coupling", "program": "dft", "known_error": "We have no test on magnets, and in our tests on 54 other crystals with direct gaps over 1.2 eV, it missed the refractive index measured below the gap by 3% on average."}, "notes": ["Spin–orbit coupling, which is left out, may change the gap and this spectrum.", "The onsets share the error of HSE06's gap. In our one test on a magnet of a 4d or 5d metal HSE06's gap was about 2 eV wider than the measured one, and in 44 magnetic insulators of 3d metals it missed by 0.7 eV on average.", "The remaining notes are on the crystal's structure and ground state.", "r²SCAN can choose the wrong magnetic order, or give one to a crystal that really has none."], "caution": "Some of these results are doubtful; see the notes after them.", "structure": {"cell": {"a": 5.82, "c": 14.424}, "sites": [["Ba", "2b", 0, 0, 0.25], ["Ba", "4f", "1/3", "2/3", 0.0871], ["In", "2a", 0, 0, 0], ["Rh", "4f", "1/3", "2/3", 0.6604], ["O", "6h", 0.5156, 0.0312, 0.25], ["O", "12k", 0.1723, 0.3446, 0.5847]], "relaxed_in": "r²SCAN", "starting_structure": "a guess, made by putting other elements into another crystal's structure, and relaxing or resizing it with learned potentials"}, "values": {"refractive_index_at_long_wavelengths": 3.46, "electronic_permittivity": 12.9, "refractive_index_at_589_nm": 1.57, "refractive_index_at_589_nm_by_polarisation": {"across c": 2.22, "along c": 0.27}, "birefringence_at_long_wavelengths": 2.097, "birefringence_at_589_nm": 2.098, "abbe_number": null, "onset_of_direct_absorption_at_1_per_μm_eV": 0.97, "onset_above_band_gap_eV": 0.17, "onset_of_direct_absorption_at_10_per_μm_eV": 0.97, "direct_absorption_at_589_nm_per_μm": 16, "efficiency_of_an_ideal_solar_cell_0.5_μm_thick_by_direct_absorption_percent": 23.7}, "ground_state": {"method": "r²SCAN", "program": "dft", "energy_above_hull_meV_per_atom": 0, "magnetic_order": "antiferromagnetic"}, "notes_on_the_results": {"notes": ["Every transition is moved up by 0.77 eV, which makes the least direct gap 0.97 eV, as in HSE06. The band gap in HSE06 is 0.80 eV, and without phonons nothing is absorbed between the two. The spectrum's run in the DFT code moved the transitions up by 0.61 eV, and our own script moved them from there to HSE06's direct gap, keeping their dipoles and finding the change in ε₁ by the Kramers–Kronig relation.", "The transition across r²SCAN's least direct gap is weak: its Kane energy 2|p|²/m is 0.09 eV, as a mean over polarisations (0.01 across c and 0.26 along c). Several states lie at each end, and the Kane energy is summed over those at one end. No transition at that point up to 3.0 eV higher has a mean Kane energy of 1 eV. But absorption is strong just above that gap, so the transition across the least direct gap doesn't describe the edge.", "The polarisations' onsets lie close together: their spread, from where one reaches 1 per μm to where all do, is 0.04 eV.", "Up to 8 eV, the mean ε₂, smoothed by 0.1 eV, has peaks of 30 at 1.1 eV, 3.3 at 3.2 eV and 6.9 at 5.4 eV.", "Light of 589 nm lies above the direct gap, so the index there is the real part of a complex one, which we haven't tested and which can change fast with the wavelength. The mean index rises by 0.5216 from 656 to 486 nm, for an Abbe number of 1.1, which doesn't count, since the crystal absorbs at or near those wavelengths.", "The mean indices, the absorption, its onsets and the efficiency are from n and k averaged over the three principal polarisations, whose permittivities are the eigenvalues of the complex tensor. The electronic permittivity is the mean of those eigenvalues in the static limit, and so needn't be the mean index squared. At 589 nm the three polarisations have indices of 0.27, 2.06 and 2.37, and coefficients 4πk/λ of 31, 9.5 and 6.9 per μm. The calculated state has less symmetry than the space group, so the principal polarisations aren't those that the space group singles out, and this spectrum is that of one domain. A figure across c is from ε averaged over that plane. Where the polarisations differ much, a real film or powder can be far from their mean, depending on its grains' size and orientation. For the first polarisation, ε₁ is negative, and a flat face would reflect 71% of the light, so the coefficient says how fast light dies away inside the crystal, and not how much of a beam is absorbed. Strong transitions at lower photon energies push at least one polarisation's ε₁ near or below zero there. Local fields and those transitions' lifetimes would move and weaken that resonance, so the values at this wavelength are only rough.", "Sunlight (AM1.5G) offers 54.5 mA/cm² above the band gap of 0.80 eV, of which a film 500 nm thick on a mirror, with no reflection at its front, absorbs 50.1 by direct transitions. With only the radiative loss of a perfect absorber with that gap, a film's efficiency would be 23.7%. That is as uncertain as the absorption near the edge.", "The shift exceeds the gap that it corrects, so the strength of the absorption near the edge is uncertain. Where that absorption is strong, the index is uncertain too, even at long wavelengths. In a magnet one shift for all transitions is crude, and those within an ion's own shell, which colour many such crystals, are missing. Its magnetic order, with its orbitals, has less symmetry than the given structure, and so adds to any difference between polarisations. Domains, or warmth, would average that part out.", "The order of its spins splits polarisations that the given structure makes alike, so the spread of the onsets is unsure, and the birefringence may owe something to that order.", "HSE06 can hold up moments and open a false gap in a compound of a 4d or 5d metal that is really a metal, as many ruthenates and molybdates are.", "The HSE06 gap to which the spectrum is moved is itself unsure. Another state of the electrons lies only 0.8 meV per atom above the one that is taken, and has a gap of about 0.7 eV, so the shift hangs on a very small difference in energy.", "The remaining notes are on the crystal's structure and ground state.", "Without a U, the gap in r²SCAN of a compound with moments on an open d shell can be several times too narrow.", "The ground state leaves out spin–orbit coupling, which is strong on Rh, and can change or remove the moments, and with them the order and any gap."]}, "run_times": {"this_property": ["HSE06 single point with band energies, 2 runs (60 atoms, 8 k-points, bands at 7 k-points, spin-polarised): 3.1 to 10 min each on 32 vCPUs (Intel Xeon).", "PBEsol+U single point, 6 runs (60 atoms, 4 k-points, spin-polarised): 20 to 96 s each on 4 vCPUs (Intel Xeon), summing to 7.3 min.", "PBEsol+U search for the lowest filling of the orbitals (60 atoms, 4 k-points, spin-polarised, light settings): 11 min on 16 vCPUs (Intel Xeon).", "HSE06 single point with band energies (60 atoms, 8 k-points, bands at 4 k-points, spin-polarised): 57 min on 32 vCPUs (Intel Xeon).", "r²SCAN single point with independent-particle optics (60 atoms, 200 k-points, 542 bands, k·p interpolation between the k-points, spin-polarised): 12 min on 16 vCPUs (AMD EPYC).", "r²SCAN single point with independent-particle optics (60 atoms, 200 k-points, 1 k-point for the optics, 169 empty bands, spin-polarised): 15 min on 16 vCPUs (AMD EPYC).", "Together these used 48 vCPU-hours.", "Of these, the runs added for a hybrid functional (methods run: HSE06, PBEsol+U) used 41 vCPU-hours.", "Of these, the runs added for an absorption spectrum (methods run: r²SCAN) used 7.0 vCPU-hours.", "A calculation may also rest on runs that weren't added for it."]}}